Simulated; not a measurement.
{"formula": "CuAl4", "space_group": "I4/m", "property": "electric field gradients and quadrupole couplings", "method": {"name": "r²SCAN", "program": "dft", "known_error": "In our tests on 74 crystals, 83 quadrupole couplings of various elements lay typically 10% from the measured ones, and within 25% four times in five, though small ones can be far off."}, "caution": "Some of these results are doubtful; see the notes after them.", "values": {"sites": null}, "structure": {"cell": {"a": 6.186, "c": 3.914}, "sites": [["Cu", "2a", 0, 0, 0], ["Al", "8h", 0.202, 0.3952, 0]], "relaxed_in": "r²SCAN", "starting_structure": "a calculated one from the Alexandria database"}, "ground_state": {"method": "r²SCAN", "program": "dft", "energy_above_hull_meV_per_atom": 107, "magnetic_order": "none"}, "notes_on_the_results": {"notes": ["The gradients are for atoms at rest. Vzz is the tensor's principal value of largest size, in 10²¹ V/m², and η its asymmetry. C_Q is the size of eQVzz/h, for ⁶³Cu, which has spin 3/2 and Q = −220 mb (Stone, IAEA, INDC(NDS)-0833, 2021). None is given as a value, since a gradient at Cu didn't settle.", "The gradient at Cu didn't settle, since its Vzz of about +0.18 changes by 0.05 on a coarser mesh of k-points.", "Vzz at other sites: Al +0.48 (with η = 0.92, so of unsure sign).", "At another element's site that isn't called unsure, a coarser mesh of k-points may change the gradient by up to a quarter, or by 0.04 × 10²¹ V/m² where it is small."]}, "run_times": {"this_property": ["r²SCAN single point with electric field gradients (5 atoms, 5,324 k-points): 7 s on 16 vCPUs (AMD EPYC).", "r²SCAN single point with electric field gradients (5 atoms, 2,592 k-points): 16 s on 4 vCPUs (Intel Xeon).", "Together these used 2.9 vCPU-minutes."]}}